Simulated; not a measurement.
{"formula": "Mo4Ga20Te", "space_group": "I4/m", "property": "Bader charges", "method": {"name": "r²SCAN, with Bader's analysis of the density", "program": "our DFT code", "known_error": "In our tests on over 100 crystals, our DFT code's and VASP's mean charges of an element differed by 0.01 e in the median, and by about 0.3 e at most, in perchlorates, where our DFT code's match a calculation with all the electrons."}, "notes": ["Sites are numbered by element in the order of the structure's list, and are given only where an element's atoms differ by 0.05 e or more.", "A Bader charge is not an oxidation state: in a salt it's usually smaller, and in an alloy it also counts how the atoms share the space.", "Our own script averages the atoms' charges, and gives any maximum of the density on a bond between two like atoms of a non-metal or metalloid to those atoms.", "Electrons between the atoms, as in an electride, count as an atom's unless the density has a maximum there.", "The values leave out spin–orbit coupling."], "structure": {"cell": {"a": 12.937, "c": 5.306}, "sites": [["Mo", "8h", 0.2345, 0.4182, 0], ["Ga", "8f", 0.25, 0.25, 0.25], ["Ga", "8h", 0.0574, 0.7828, 0], ["Ga", "8h", 0.36, 0.5738, 0], ["Ga", "16i", 0.0633, 0.3677, 0.2494], ["Te", "2a", 0, 0, 0]], "relaxed_in": "r²SCAN", "starting_structure": "a calculated one from the Open Quantum Materials Database"}, "values": {"mean_charges_e": {"Mo": 0.09, "Ga": 0.02, "Te": -0.78}, "charges_of_unlike_sites_e": {"Ga1": -0.03, "Ga2": 0.12, "Ga3": 0.15, "Ga4": -0.07}, "mean_basin_volumes_Å3": {"Mo": 16.4, "Ga": 17.3, "Te": 31.9}}, "ground_state": {"method": "r²SCAN", "program": "our DFT code", "energy_above_hull_meV_per_atom": 26, "magnetic_order": "none"}, "run_times": {"this_property": ["Our DFT code, r²SCAN single point with Bader charges (25 atoms, 192 k-points): 50 s on 16 vCPUs (Intel Xeon)."]}}